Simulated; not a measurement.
{"formula": "CrAu14Al", "space_group": "Amm2", "property": "Bader charges", "method": {"name": "r²SCAN, with Bader's analysis of the density", "program": "our DFT code", "known_error": "In our tests on over 100 crystals, our DFT code's and VASP's mean charges of an element differed by 0.01 e in the median, and by about 0.3 e at most, in perchlorates, where our DFT code's match a calculation with all the electrons."}, "notes": ["Sites are numbered by element in the order of the structure's list, and are given only where an element's atoms differ by 0.05 e or more.", "A Bader charge is not an oxidation state: in a salt it's usually smaller, and in an alloy it also counts how the atoms share the space.", "Our own script averages the atoms' charges, and gives any maximum of the density on a bond between two like atoms of a non-metal or metalloid to those atoms.", "Electrons between the atoms, as in an electride, count as an atom's unless the density has a maximum there.", "The values leave out spin–orbit coupling.", "The remaining notes are on the crystal's structure and ground state.", "r²SCAN puts the magnetic metals Cr, Fe and Co too low in energy beside many of their compounds, so one that has been made can seem unstable, most of all where that element is among its competing phases.", "r²SCAN can give a metal moments that are too large, or that the real one lacks, and can choose the wrong order."], "caution": "The crystal's structure or ground state is in some doubt; see the notes after the results.", "values": {"mean_charges_e": {"Cr": 1.02, "Au": -0.21, "Al": 1.97}, "charges_of_unlike_sites_e": {"Au1": -0.04, "Au2": -0.05, "Au3": -0.21, "Au4": -0.07, "Au5": -0.42, "Au6": -0.03, "Au7": -0.36}, "mean_basin_volumes_Å3": {"Cr": 11.2, "Au": 18.6, "Al": 6.4}}, "structure": {"cell": {"a": 8.79, "b": 7.163, "c": 8.827}, "sites": [["Cr", "2a", 0, 0, 0], ["Au", "2b", 0.5, 0, 0.0218], ["Au", "2b", 0.5, 0, 0.5508], ["Au", "4c", 0.2376, 0, 0.2304], ["Au", "4c", 0.2645, 0, 0.7809], ["Au", "4d", 0, 0.2801, 0.2346], ["Au", "4e", 0.5, 0.2245, 0.2871], ["Au", "8f", 0.2295, 0.219, 0.5028], ["Al", "2a", 0, 0, 0.4417]], "relaxed_in": "r²SCAN", "starting_structure": "a calculated one from the Alexandria database"}, "ground_state": {"method": "r²SCAN", "program": "our DFT code", "energy_above_hull_meV_per_atom": 29, "magnetic_order": "ferromagnetic", "kind_of_order_is_decided_in_this_method": false}, "notes_on_the_results": {"notes": ["The remaining notes are on the crystal's structure and ground state.", "The crystal's relaxation moved far from the starting structure.", "Started from a learned potential's guess instead, DFT relaxes the crystal into another form, with space group P4/mmm and 17.22 Å³ per atom, which is 6 meV per atom lower, and which the energy above the hull doesn't count."]}, "run_times": {"this_property": ["Our DFT code, r²SCAN single point with Bader charges (16 atoms, 864 k-points, spin-polarised): 5.6 min on 16 vCPUs (Intel Xeon)."]}}